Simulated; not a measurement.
{"formula": "ZnTe", "space_group": "P6_3mc", "property": "point defect", "of": {"defect": "F on Te's site"}, "method": {"name": "DD-RSH-CAM supercell at one k-point, with the atoms held where r²SCAN+rVV10 left them after a search in PBEsol, and corrected for its size", "program": "VASP 6.6.1, with our DFT code for the band gap and the permittivities, and pydefect 0.10.1 for the correction", "known_error": "Seventeen donors' levels were 0.19 eV from measured ones on average, but the six deeper than 0.1 eV were 0.4 off and the worst 1.7."}, "notes": ["Charges from +1 to −1 were calculated, in a supercell of 48 atoms whose images lie 11.1 Å apart. There, at one mean-value k-point, away from Γ, VASP relaxed twelve defect structures with PBEsol, and then, with r²SCAN+rVV10, the best at each charge that the defect held. A relaxation stops, often at its first step in the second functional, once it is predicted to gain under 4 meV more in the first or 8 meV in the second, and that gain is counted. One that runs out of steps may have up to 50 meV left. The size correction (after Kumagai and Oba) uses a static permittivity of 9.8 to 10.3 by axis.", "Only the nearest neighbours are listed, so longer bonds may be left out.", "The remaining notes are on the crystal's structure and ground state.", "A real form can lie above another if it is made at high pressure or temperature. DFT can also misrank two forms, as r²SCAN puts rutile above anatase, and hcp Co above bcc.", "The gap in r²SCAN+rVV10 is typically 20 to 30% too narrow, by our tests.", "With spin–orbit coupling a gap in r²SCAN+rVV10 is usually too narrow, so it needn't be nearer the real one than the gap without."], "values": {"host_band_gap_eV": 2.84, "stable_charges": [1, -1], "transition_levels": [{"charges": "+1/-1", "above_valence_band_eV": 1.52, "below_conduction_band_eV": 1.31}]}, "structure": {"cell": {"a": 4.288, "c": 7.065}, "sites": [["Zn", "2b", "1/3", "2/3", 0], ["Te", "2b", "1/3", "2/3", 0.3732]], "relaxed_in": "r²SCAN+rVV10", "starting_structure": "a measured one from the Crystallography Open Database"}, "ground_state": {"method": "r²SCAN+rVV10", "program": "our DFT code", "energy_above_hull_meV_per_atom": 6, "magnetic_order": "none"}, "notes_on_the_results": {"notes": ["VASP then ran DD-RSH-CAM on three of the defect's structures and on the perfect cell, with the atoms held. Those are the states that were stable in r²SCAN or might become so, and the hybrid hasn't tested any other charge. The valence-band top is the perfect cell's highest level, moved by r²SCAN's step from its k-point to the true top, and the gap of 2.8 eV is DD-RSH-CAM's by our DFT code. These values leave out spin–orbit coupling, which narrows the ground state's gap by 0.28 eV. DD-RSH-CAM's share of exact exchange falls from 100% at short range to 13% at long range, which is the inverse of the crystal's electronic permittivity, and is half way between at 0.4 Å.", "As the Fermi level rises through the gap, the defect's charge goes from +1 to −1. (+1/−1) lies 1.52 eV above the valence-band top and 1.31 eV below the conduction-band bottom. It takes more than one electron at once (negative U), and there the charge 0 lies 0.50 eV higher.", "Counting from the valence-band top, the study from r²SCAN+rVV10's energies, in HSE06's gap of 2.3 eV, has (+1/−1) at 1.21 eV. That puts (+1/−1) 1.13 eV below HSE06's conduction-band bottom.", "At a charge of +1, it has 2 Zn at 2.00 Å, where Te had 4 Zn at 2.63 Å (of which 2 Zn are now 3.72 to 3.83 Å away), and lies 0.9 Å off the site. At a charge of −1, it has 2 Zn at 2.01 Å, where Te had 4 Zn at 2.63 Å (of which 2 Zn are now 2.92 to 3.16 Å away), and lies 1.2 Å off the site, and one Zn atom has moved 1.4 Å off its site.", "The remaining notes are on the crystal's structure and ground state.", "The crystal lies 6 meV per atom above another structure of this formula, a measured one (COD 1540181) in space group F-43m."]}, "run_times": {"this_property": ["Our DFT code, r²SCAN DFPT permittivity and Born charges with their ground state (4 atoms, 196 k-points, 600-point k-mesh for the density and further k-points of its own for the field's response): 37 s on 4 vCPUs (AMD EPYC).", "Our DFT code, RPA@r²SCAN dielectric matrix at one q-point with its ground state (4 atoms, 2×2×2 k-mesh, 1,010 empty bands, 150 eV screening cutoff): 9 s on 16 vCPUs (AMD EPYC).", "Our DFT code, DD-RSH-CAM single point (4 atoms, 108 k-points): 12 s on 16 vCPUs (Intel Xeon 6975P-C).", "Our DFT code, DD-RSH-CAM's screened stand-in single point with band energies (4 atoms, 108 k-points, bands at 2 k-points): 27 s on 16 vCPUs (AMD EPYC).", "Our DFT code, r²SCAN single point, 2 runs (4 atoms): 5 s (108 k-points) and 8 s (486 k-points) on 4 vCPUs (AMD EPYC).", "Our DFT code, r²SCAN single point with band energies, 3 runs (4 atoms): from 5 s (108 k-points, bands at 3 k-points) to 9 s (108 k-points, bands at 64 k-points) on 4 vCPUs (AMD EPYC), summing to 21 s.", "Our DFT code, HSE06 single point with band energies (4 atoms, 108 k-points, bands at 2 k-points): 36 s on 16 vCPUs (AMD EPYC).", "Our DFT code, r²SCAN DFPT Γ-point phonons, permittivity and Born charges with their ground state (4 atoms, 196 k-points, 600-point k-mesh for the density and further k-points of its own for the field's response): 79 s on 4 vCPUs (AMD EPYC).", "pydefect, finite-size charge corrections, 13 runs: 2 to 3 s each on 4 vCPUs (AMD EPYC), summing to 33 s.", "Its runs, timed or not, include those on the perfect crystal, and the semilocal search for the defect's structures."]}}